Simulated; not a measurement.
{"formula": "Ba2RhRuO6", "space_group": "C2/m", "property": "Mössbauer parameters", "of": {"nucleus": "99Ru"}, "method": {"name": "r²SCAN", "program": "dft", "known_error": "In our tests its isomer shifts missed 11 measured ones by 0.06 mm/s on average, of a range of 1.9."}, "notes": ["The parameters are for atoms at rest. Velocities are for the γ ray of 89.4 keV. The coupling is eQVzz, for the excited level's tabulated quadrupole moment Q of +231 mb (Stone, IAEA, INDC(NDS)-0833, 2021). A site's number counts its element's sites in the structure's order.", "The hyperfine field rests on the calculated magnetic order, leaves out its orbital and dipolar parts, which can be as large, and isn't given as a value. In our tests on two oxides, with parallel spins, it was 0.9 and 2.9 times the measured one.", "The isomer shift is against Ru metal, from the density at the nucleus by a straight line that is fitted to the measured shifts of 11 sites. Four of those are complex ions, which we calculated in salts of our own choice. We haven't compared this nucleus's calculated couplings with measured ones.", "The gradients are those of the magnetic state, whose order, uneven filling of the orbitals or slight distortion can give a site a gradient or an asymmetry that the structure's symmetry forbids.", "The gradient at Ru depends on how its open d shell is filled, which spin–orbit coupling, left out here, can change. In our tests on four salts of Fe with nearly degenerate d orbitals, the splittings were mostly 1.6 to 3 times too large.", "The remaining notes are on the crystal's structure and ground state.", "r²SCAN can choose the wrong magnetic order, or give one to a crystal that really has none."], "caution": "The crystal's structure or ground state is in some doubt; see the notes after the results.", "values": {"sites": {"Ru1": {"isomer_shift_mm_per_s": -0.1, "quadrupole_coupling_mm_per_s": 0.07, "Vzz_1e21_V_per_m2": 0.87, "asymmetry": 0.71, "Vzz_axis": "at 48° to its shortest bond (to O)", "contact_hyperfine_field_T": null}, "Ru2": {"isomer_shift_mm_per_s": -0.07, "quadrupole_coupling_mm_per_s": -0.31, "Vzz_1e21_V_per_m2": -3.98, "asymmetry": 0.35, "Vzz_axis": "at 50° to its shortest bond (to O)", "contact_hyperfine_field_T": null}}, "mean_isomer_shift_mm_per_s": -0.09}, "structure": {"cell": {"a": 9.966, "b": 5.74, "c": 10.118, "beta": 108.07}, "sites": [["Ba", "4i", 0.1202, 0, 0.3739], ["Ba", "4i", 0.294, 0, 0.8664], ["Rh", "4i", 0.4035, 0, 0.2304], ["Ru", "2a", 0, 0, 0], ["Ru", "2d", 0, 0.5, 0.5], ["O", "4i", 0.188, 0, 0.141], ["O", "4i", 0.396, 0, 0.6382], ["O", "8j", 0.0637, 0.2406, 0.8954], ["O", "8j", 0.1209, 0.2697, 0.6271]], "relaxed_in": "r²SCAN", "starting_structure": "a calculated one from the Alexandria database"}, "ground_state": {"method": "r²SCAN", "program": "dft", "energy_above_hull_meV_per_atom": 0, "magnetic_order": "ferrimagnetic"}, "notes_on_the_results": {"notes": ["At Ru1 the calculation gives a contact hyperfine field of size 43.5 T.", "At Ru2 the calculation gives a contact hyperfine field of size 40.1 T.", "By Löwdin's projections, Ru1's d orbitals hold 6.04 electrons, and dxy + dx²−y² − (dxz + dyz)/2 − dz² is +0.01, with z along the axis of Vzz; Ru2's d orbitals hold 6.16 electrons, and dxy + dx²−y² − (dxz + dyz)/2 − dz² is +0.05, with z along the axis of Vzz. These counts move charge from anions to cations, so they compare only between sites with like neighbours, and to about 0.03 electron. A positive imbalance makes Vzz more positive, but uneven p orbitals, which aren't counted, often outweigh it.", "The remaining notes are on the crystal's structure and ground state.", "The crystal's relaxation began in space group R-3m with 20 atoms in the primitive cell, and didn't keep that symmetry.", "Without a U, the gap in r²SCAN of a compound with moments on an open d shell can be several times too narrow.", "The ground state leaves out spin–orbit coupling, which is strong on Ru, and can change or remove the moments, and with them the order and any gap."]}, "run_times": {"this_property": ["r²SCAN single point with electric field gradients (40 atoms, 100 k-points, spin-polarised): 99 s on 16 vCPUs (AMD EPYC).", "r²SCAN single point (40 atoms, 100 k-points, spin-polarised): 1.9 min on 16 vCPUs (AMD EPYC).", "Together these used 56 vCPU-minutes."]}}